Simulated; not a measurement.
{"formula": "C9H8N2O7S", "space_group": "P-1", "property": "refractive index and optical absorption", "method": {"name": "r²SCAN+rVV10 by independent particles, moved to HSE06's gap, without excitons, local fields, phonons or spin–orbit coupling", "program": "dft", "known_error": "In our tests on three crystals of molecules or rare-gas atoms the refractive index was 6 to 9% too high, partly because their relaxed cells are denser than the measured ones."}, "notes": ["Local fields, which are strong in a molecule or a molecular ion, would lower the index most along its bonds, and can halve the birefringence, though they hardly changed a carbonate's.", "The onsets rest on HSE06's gap, which is too narrow in such crystals, and leave out excitons, which lower a real edge and so take back much of that error, or reverse it. In our two tests, that gap lay 0.3 and 0.4 eV above the measured edge of absorption.", "Coordinates of k are in the reciprocal axes of the conventional cell.", "The remaining notes are on the crystal's structure and ground state.", "In a crystal of molecules, the gap in r²SCAN+rVV10 was typically 35 to 45% narrower than by G₀W₀ in our tests."], "structure": {"cell": {"a": 7.706, "b": 7.941, "c": 9.73, "alpha": 87.46, "beta": 66.95, "gamma": 68.14}, "sites": [["C", "2i", 0.0209, 0.2518, 0.3795], ["C", "2i", 0.0429, 0.7719, 0.09], ["C", "2i", 0.0692, 0.1715, 0.6043], ["C", "2i", 0.1135, 0.6807, 0.3094], ["C", "2i", 0.1386, 0.1281, 0.4458], ["C", "2i", 0.1395, 0.0895, 0.8188], ["C", "2i", 0.1687, 0.6595, 0.1528], ["C", "2i", 0.1573, 0.5963, 0.5383], ["C", "2i", 0.2272, 0.5634, 0.3856], ["H", "2i", 0.0834, 0.7502, -0.0288], ["H", "2i", 0.2408, 0.5088, 0.5988], ["H", "2i", 0.2483, -0.0015, 0.86], ["H", "2i", 0.3094, 0.5506, 0.0819], ["H", "2i", 0.3174, 0.9509, 0.611], ["H", "2i", 0.366, 0.9396, 0.272], ["H", "2i", 0.4257, 0.3202, 0.8482], ["H", "2i", 0.4766, 0.1943, 0.9663], ["O", "2i", 0.0387, 0.3698, 0.1583], ["O", "2i", 0.1712, 0.075, 0.1527], ["O", "2i", 0.3064, 0.9824, 0.3844], ["O", "2i", 0.3876, 0.5382, 0.7868], ["O", "2i", 0.4387, 0.2758, 0.1816], ["O", "2i", 0.4647, 0.1936, 0.8709], ["O", "2i", 0.4949, 0.7269, 0.5927], ["N", "2i", 0.0817, 0.2315, 0.219], ["N", "2i", 0.1873, 0.0635, 0.6727], ["S", "2i", 0.4646, 0.378, 0.2884]], "relaxed_in": "r²SCAN+rVV10", "starting_structure": "a measured one from the Crystallography Open Database"}, "values": {"refractive_index_at_long_wavelengths": 1.88, "electronic_permittivity": 3.54, "refractive_index_at_589_nm": 1.98, "refractive_index_at_589_nm_by_polarisation": {"at 32° from a": 1.59, "at 56° from b": 2.08, "at 23° from c": 2.22}, "birefringence_at_long_wavelengths": 0.503, "birefringence_at_589_nm": 0.634, "abbe_number": 8.8, "onset_of_direct_absorption_at_1_per_μm_eV": 2.85, "onset_above_band_gap_eV": 0.03, "onset_of_direct_absorption_at_10_per_μm_eV": 2.93, "direct_absorption_at_589_nm_per_μm": 0, "efficiency_of_an_ideal_solar_cell_0.5_μm_thick_by_direct_absorption_percent": 6.2}, "ground_state": {"method": "r²SCAN+rVV10", "program": "dft", "energy_above_hull_meV_per_atom": 309, "magnetic_order": "none"}, "notes_on_the_results": {"notes": ["Every transition is moved up by 0.74 eV, which makes the least direct gap 2.85 eV, as in HSE06. The band gap in HSE06 is 2.82 eV, and without phonons nothing is absorbed between the two.", "The transition across r²SCAN+rVV10's least direct gap, at the zone-boundary point k = (0, 0.5, 0), is weak: its Kane energy 2|p|²/m is 0.16 eV, as a mean over polarisations. The first transition at that point whose mean Kane energy is 1 eV or more lies 1.10 eV higher. But absorption is strong just above that gap, so the transition across the least direct gap doesn't describe the edge.", "Some polarisation reaches 1 per μm at 2.85 eV, and at 3.86 eV all of them do, a spread of 1.01 eV. The first polarisation lies at 55° from b and the last at 40° from b, 19° apart.", "Up to 10 eV, the mean ε₂, smoothed by 0.1 eV, has 6 peaks, of which the lowest in energy and the most prominent are 1.0 at 3.0 eV, 4.8 at 4.0 eV, 4.1 at 5.1 eV and 3.5 at 5.7 eV.", "Sunlight (AM1.5G) offers 3.0 mA/cm² above the band gap of 2.82 eV, of which a film 500 nm thick on a mirror, with no reflection at its front, absorbs 2.7. With only the radiative loss of a perfect absorber with that gap, a film's efficiency would be 6.2%.", "The remaining notes are on the crystal's structure and ground state.", "Its volume ends 7% smaller than in the measured structure from which it began. The calculation leaves out thermal and zero-point expansion."]}, "run_times": {"this_property": ["HSE06 single point with band energies (54 atoms, 3×3×3 k-mesh, bands at 7 k-points): 44 s on 32 vCPUs (Intel Xeon).", "r²SCAN+rVV10 single point with independent-particle optics (54 atoms, 48 k-points, 228 bands, k·p interpolation between the k-points): 52 s on 16 vCPUs (AMD EPYC).", "r²SCAN+rVV10 single point with independent-particle optics (54 atoms, 48 k-points, 1 k-point for the optics, 69 empty bands): 43 s on 16 vCPUs (Intel Xeon).", "Together these used 49 vCPU-minutes."]}}